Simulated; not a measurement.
{"formula": "ScAu6Zn6", "space_group": "Immm", "property": "relaxed structure and formation energy", "method": {"name": "r²SCAN", "program": "dft", "known_error": "On alloys and other crystals with few anions or none in our tests, it missed measured formation enthalpies by 0.05 eV per atom and volumes by 1.5% on average. Its competing phases and elements may have used any of our builds. Put on one zero, their energies agreed within 0.13 meV per atom in nine of ten, but about one magnetic run in fifty ended in another state."}, "notes": ["A learned potential took the relaxation's first steps, and DFT finished it. No distortion of lower symmetry was looked for, except any that an order of spins or orbitals brings, so the crystal may be unstable against one.", "The values with spin–orbit coupling rest on a further run, with no atom moved. All the others leave it out.", "The hull is built from a list of measured and predicted phases of these elements, in the same method. Most of those were relaxed by a learned potential and then loosely by DFT, which in a few left the potential's cell as it was.", "In our tests the cohesive energies of 22 transition metals missed by 0.4 eV per atom on average, and a compound carries its elements' errors in proportion.", "The states at the Fermi level are averaged over about 0.1 eV.", "A label such as Au1 counts that element's sites, in the structure's order.", "The formation energy is relative to hcp Sc (ferromagnetic in r²SCAN, unlike the real metal; the moments lower that metal by about 40 meV per Sc atom), fcc Au and hcp Zn.", "Our list of phases has no other structure of this formula, so none was compared."], "structure": {"cell": {"a": 5.175, "b": 8.903, "c": 9.185}, "sites": [["Sc", "2a", 0, 0, 0], ["Au", "4g", 0, 0.3306, 0], ["Au", "4i", 0, 0, 0.3336], ["Au", "4j", 0.5, 0, 0.1667], ["Zn", "4h", 0, 0.2546, 0.5], ["Zn", "8k", 0.25, 0.25, 0.25]], "relaxed_in": "r²SCAN", "before_relaxation": {"source": "a calculated one from the Alexandria database", "space_group": "Immm", "cell": {"a": 5.227, "b": 9.037, "c": 9.289}, "sites": [["Sc", "2a", 0, 0, 0], ["Au", "4g", 0, 0.3325, 0], ["Au", "4i", 0, 0, 0.3321], ["Au", "4j", 0.5, 0, 0.1656], ["Zn", "4h", 0, 0.2539, 0.5], ["Zn", "8k", 0.25, 0.25, 0.25]]}}, "values": {"formation_energy_eV_per_atom": -0.35, "energy_above_hull_meV_per_atom": 14, "cohesive_energy_eV_per_atom": 2.92, "band_gap_eV": 0.0, "states_at_fermi_level_per_eV_per_atom": 0.34, "unenhanced_sommerfeld_coefficient_mJ_per_K2_per_mol_of_atoms": 0.79, "density_g_per_cm3": 12.71, "volume_Å3_per_atom": 16.28, "magnetic_order": "none", "formation_energy_with_spin_orbit_eV_per_atom": -0.358, "band_gap_with_spin_orbit_eV": 0.0, "states_at_fermi_level_with_spin_orbit_per_eV_per_atom": 0.33, "dimensions_of_bonding": 3, "is_polar": false, "nearest_neighbours_Å": {"Zn–Zn": 2.59, "Au–Zn": 2.67, "Sc–Au": 2.94}, "neighbours": {"Sc": "8 Au (2 at 2.94, 4 at 3.01 and 2 at 3.06 Å) and 12 Zn (4 at 3.39 and 8 at 3.45 Å)", "Au1": "6 Zn (2 at 2.70 and 4 at 2.73 Å), 1 Sc at 2.94 Å and 7 Au (1 at 3.02, 4 at 3.36 and 2 at 3.41 Å)", "Au2": "6 Zn (4 at 2.69 and 2 at 2.73 Å), 7 Au (2 at 3.01, 1 at 3.06 and 4 at 3.36 Å) and 1 Sc at 3.06 Å", "Au3": "6 Zn (2 at 2.67 and 4 at 2.69 Å), 2 Sc at 3.01 Å and 5 Au (2 at 3.01, 1 at 3.06 and 2 at 3.41 Å)", "Zn1": "4 Zn at 2.64 Å, 6 Au (2 at 2.67, 2 at 2.70 and 2 at 2.73 Å) and 2 Sc at 3.39 Å [distorted icosahedron]", "Zn2": "4 Zn (2 at 2.59 and 2 at 2.64 Å) and 6 Au (4 at 2.69 and 2 at 2.73 Å)"}, "lowest_mixture_of_other_formulas": [{"formula": "Au2Zn3", "space_group": "Cmcm", "share_of_atoms": 0.769, "formation_energy_eV_per_atom": -0.211, "structure_is_from": "Alexandria"}, {"formula": "ScAu2", "space_group": "I4/mmm", "share_of_atoms": 0.231, "formation_energy_eV_per_atom": -0.874, "structure_is_from": "the Materials Project"}], "energy_above_that_mixture_meV_per_atom": 14}, "notes_on_the_results": {"notes": ["No lower state came from starting with parallel or opposed spins."]}, "run_times": {"relaxation_and_ground_state": ["The learned potential PET-MAD, first guess at the structure, which DFT may not use (13 atoms): 12 s on 4 vCPUs (Intel Xeon).", "r²SCAN single point, 6 runs (13 atoms): from 16 s (192 k-points, light settings) to 34 s (160 k-points, spin-polarised, light settings) on 4 vCPUs (Intel Xeon), summing to 2.6 min.", "r²SCAN single point, 4 runs: from 19 s (13 atoms, 500 k-points) to 57 s (26 atoms, 80 k-points, spin-polarised, light settings) on 16 vCPUs (Intel Xeon), summing to 2.9 min.", "r²SCAN relaxation, 2 runs (13 atoms): 20 s (180 k-points, 5 steps) and 41 s (500 k-points, 4 steps) on 16 vCPUs (Intel Xeon).", "r²SCAN single point with band energies (13 atoms, 256 k-points, bands at 228 k-points): 36 s on 16 vCPUs (Intel Xeon).", "r²SCAN single point with density of states (13 atoms, 144 k-points, 1,152-point k-mesh for the density of states): 32 s on 16 vCPUs (Intel Xeon).", "r²SCAN+SOC single point with density of states (13 atoms, 144 k-points, 1,152-point k-mesh for the density of states): 64 s on 16 vCPUs (Intel Xeon).", "Together these used 1.8 vCPU-hours."]}}